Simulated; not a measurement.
{"formula": "K3VO3S", "space_group": "P2_1/m", "property": "orbital make-up of the electronic states", "method": {"name": "r²SCAN, with Löwdin's projections of the states", "program": "our DFT code", "known_error": "In our tests on 61 crystals, our DFT code and VASP agreed within 0.05 eV on a centre and 1 point on a share nine times in ten, but another choice of orbitals often changes a share by 10 to 60% of itself, and typically moves a centre by 0.1 eV, or by 0.3 for an early metal's d and 0.7 for a metal's p."}, "notes": ["Our DFT code projects the states on free atoms' orbitals, made orthogonal by Löwdin's method, and our own script averages over energy, so counts and shares are approximate.", "A shell's centre is the mean energy of the middle 80% of its filled states, over all its element's atoms, and its marks are the means around their 10% and 90% points. Its count includes its share of the bonds, so a formally empty shell has one too.", "What a shell has below the lowest energy that is counted, as in the 2s bands of N, O and F, is left out, so its count can be short.", "Energies are from the valence-band top, and states are counted down to −12 eV, or −17 for K 3p. A shell may have gaps between its marks, so its centre is a mean and needn't be a level. Weight in a distant band can pull a mark far out, and the centre too.", "The shares of the highest filled and the lowest empty state are means over any states that are degenerate with them. Those within 0.3 eV can differ, since a flatter band nearby can outweigh that state.", "The rest of the states lies in shells that aren't named, such as most elements' outer s, or in no orbital, as between the atoms. Most metals' empty p shells aren't projected on, so their neighbours' counts and shares take in part of that weight.", "The remaining notes are on the crystal's structure and ground state.", "In a chromate or an alkali metal's vanadate, the gap in r²SCAN can be too wide, as four were by 15 to 23% in our tests."], "values": {"filled_shells": {"K 3p": {"electrons_per_atom": 6.0, "centre_eV": -12.33, "lower_mark_eV": -12.5, "upper_mark_eV": -12.1}, "V 3d": {"electrons_per_atom": 3.1, "centre_eV": -3.02, "lower_mark_eV": -3.4, "upper_mark_eV": -2.2}, "O 2p": {"electrons_per_atom": 4.9, "centre_eV": -2.23, "lower_mark_eV": -3.3, "upper_mark_eV": -0.9}, "S 3p": {"electrons_per_atom": 5.0, "centre_eV": -0.78, "lower_mark_eV": -1.8, "upper_mark_eV": -0.1}}, "shares_within_0.3_eV_of_the_valence_band_top_percent": {"S 3p": 75, "O 2p": 20, "V 3d": 1, "the rest": 3}, "shares_within_0.3_eV_of_the_conduction_band_bottom_percent": {"V 3d": 66, "O 2p": 22, "S 3p": 5, "the rest": 8}, "shares_of_the_highest_filled_state_percent": {"S 3p": 78, "O 2p": 19, "V 3d": 1, "the rest": 2}, "shares_of_the_lowest_empty_state_percent": {"V 3d": 65, "O 2p": 19, "S 3p": 3, "the rest": 12}}, "structure": {"cell": {"a": 6.595, "b": 5.872, "c": 8.77, "beta": 103.12}, "sites": [["K", "2e", 0.1865, 0.25, 0.0313], ["K", "2e", 0.2551, 0.25, 0.4996], ["K", "2e", 0.7194, 0.25, 0.223], ["V", "2e", 0.8019, 0.25, 0.709], ["O", "2e", 0.6891, 0.25, 0.5157], ["O", "4f", 0.0485, 0.5161, 0.2425], ["S", "2e", 0.5556, 0.25, 0.8475]], "relaxed_in": "r²SCAN", "starting_structure": "a calculated one from the Materials Project"}, "ground_state": {"method": "r²SCAN", "program": "our DFT code", "energy_above_hull_meV_per_atom": 0, "magnetic_order": "none"}, "notes_on_the_results": {"notes": ["The highest energy at which K 3p holds most of the states is −12.12 eV, and the next band begins 1.50 eV above that."]}, "run_times": {"this_property": ["Our DFT code, r²SCAN single point with density of states (16 atoms, 60 k-points, 630-point k-mesh for the density of states): 32 s on 16 vCPUs (AMD EPYC)."]}}